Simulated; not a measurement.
{"fragment": "N(CH3)2", "formula": "C2H6N", "covered_by": "C*, 12 in the cell, or 8.9 a nm²", "face": "Mo₃Si(110)", "about": "Part of a network of reactions for the thermal atomic layer deposition of Mo3Si on itself. The slab was cut from the crystal at rev-vdW-DF2's lattice (a = 4.891 Å), and is 6.7 Å thick, with its lowest 44% of atoms held and Si outermost. In rev-vdW-DF2 it had the lowest surface energy of 15 endings of 5 low-index faces that aren't polar, each in its smallest cell, at chemical potentials midway between those of the film's equilibria with its two neighbouring solids. In rev-vdW-DF2's tests of this slab with Cl, CO and an adatom, a finer k-mesh than the energies' moved an energy of adsorption by up to 0.008 eV (0.5%), a wider cell (where the site was the same) by 0.005 eV (0.3%), and more held layers by 0.05 eV (3.1%), where the percentages are of those energies' mean size.", "method": "Plane-wave PAW DFT in our DFT code. rev-vdW-DF2 made the structures and vibrations, from starts that learned potentials proposed, and r²SCAN+rVV10, optB88-vdW and RPBE are single points on those structures. optB88-vdW is close kin to rev-vdW-DF2, so their agreement shows little. RPBE has no dispersion, so it binds large fragments too weakly, to the slab and to each other. A star marks what is adsorbed. Energies are electronic, with no zero-point energy unless they say so. PET-MAD ran with D3 dispersion. The slab is Mo48Si24, with its lowest 32 atoms held, in a cell of 1.35 nm² by 25 Å, with a dipole correction. Its k-mesh is 2×2 shifted for structures and 3×3 shifted for energies, which are extrapolated from a Gaussian smearing of 0.2 eV. Each energy had a search for lower electronic states. rev-vdW-DF2's also tested for a magnet, and the other methods have spin only where it found one. In a bond or a structure the slab's atoms are marked (s) and the layer's (l), and z is from the slab's highest atom under the layer alone. Atoms count as bonded within 1.22 times the sum of their covalent radii plus 0.1 Å, and hollows of different stacking aren't told apart. Wavenumbers are with the slab held still, so by the reduced mass the stretch of a bond to one of its atoms is too low, by up to about half where that atom is much the lighter. The layer is held still too, so the stretch of a heavy atom's bond to one of its light atoms can be several times too low. The layer's copies are spectators, and whatever the equation names is added to them. Every structure has that same count, which stay whole on the slab but are arranged anew, and its energy is taken against the layer alone, as its own search arranged it, which needn't be the lowest way. What is added can squeeze the spectators into the rest of a small cell, which can cost more than on a wide face at this coverage. Only a metal atom that is added, bare or in a complex, may bond to spectators, and not if one of its ligands is their like. Any other bond to one counts as another species, and so as another step. Whether such a layer would form, or last at a process's temperature, isn't tested here.", "the_layer_alone_in_rev-vdW-DF2": {"copies_by_their_bonds": {"C to 2 Mo and 2 Si": 6, "C to 3 Mo and 1 Si": 2, "C to 4 Mo and 1 Si": 2, "C to 5 Mo and 1 Si": 2}, "copies_under_a_slab_atom": 4, "it_rebuilds_the_face": "It moves atoms of the slab by up to about 1.6 Å."}, "known_errors": ["Against 9 binding energies of H, O and small molecules on Ru, Rh and Ir, derived from measurements, the mean absolute error was 0.33 eV (29% of the mean size) in rev-vdW-DF2, 0.49 (43%) in r²SCAN+rVV10, 0.33 (29%) in optB88-vdW and 0.29 (25%) in RPBE. In rev-vdW-DF2, all of them were too strong. RPBE's error is mostly that of NH₃ and two alkanes, which it binds too weakly or not at all. In rev-vdW-DF2, 7 differences between them of over 0.2 eV (0.61 on average) were 25% off, and 100% had the right sign. So rev-vdW-DF2 missed our pass mark (0.2 eV and 25%, with differences under 50% off and 85% right in sign). Trends between faces are barely tested. No measured case had a halogen, a precursor or a large ligand, or was on Mo or a compound.", "That check is of clean faces. Among spectators only two values were checked, water's binding among O on Ru and CO's barrier to burning among O on Rh (with 0.44 of a layer, against the measured 0.5), and the mean absolute error was 0.18 eV (20% of the mean size) in rev-vdW-DF2, 0.33 (37%) in r²SCAN+rVV10, 0.18 (21%) in optB88-vdW and 0.27 (30%) in RPBE. These are too few for a pass.", "A lower arrangement may exist. A fragment that is no step's reactant has seldom had such a start.", "Of 161 random states and tops on covered faces, a search twice as long from another seed found one lower by over 0.1 eV for 29 (18%), by 1.12 eV at most, and only a higher one for 25. It found one for 1 of the 2 that had none.", "In 14 random cases with no spin in the narrower cells, VASP's r²SCAN+rVV10 gave the saddles' heights over their two ends within 0.008 eV of this program's on average (1.0% of their mean size), and 0.04 eV at worst."], "search": "The learned potential PET-MAD relaxed 120 starts, and then 64 changes to the lowest. Some were set aside, as two spectators came within bonding distance (42 starts); it broke up (4 starts); it bonded to a spectator (2 starts). Another learned potential relaxed the lowest again. DFT relaxed 5 of the proposed structures.", "reaction": "2 CH4(g) + NH3(g) → N(CH3)2* + 2.5 H2(g)", "its_energy_eV": {"covered": {"rev-vdW-DF2": 0.52, "r²SCAN+rVV10": 0.68, "optB88-vdW": 0.41, "RPBE": 1.53, "range": "1.12 eV, 143% of their mean size (0.27 eV without RPBE)", "signs": "agree"}, "clean": {"rev-vdW-DF2": 0.97, "r²SCAN+rVV10": 1.2, "optB88-vdW": 0.92, "RPBE": 2.16}}, "rise_from_the_clean_face_eV": {"rev-vdW-DF2": -0.45, "r²SCAN+rVV10": -0.52, "optB88-vdW": -0.51, "RPBE": -0.62, "range": "0.17 eV, 32% of their mean size (0.07 eV without RPBE)", "signs": "agree"}, "in_rev-vdW-DF2": {"bonded": "N to 1 Si", "bonded_on_the_clean_face": "N to 1 Mo and 1 Si", "bonds_to_the_slab_Å": {"N5–Si(s)": [1.72]}, "own_bonds_Å": {"C1–H2": 1.11, "C1–H3": 1.1, "C1–H4": 1.1, "C1–N5": 1.45, "N5–C6": 1.46, "C6–H7": 1.1, "C6–H8": 1.11, "C6–H9": 1.1}, "bader_charge_e": -0.7, "bader_charges_e": {"C1": 0.34, "H2": 0.0, "H3": 0.01, "H4": 0.02, "N5": -1.44, "C6": 0.34, "H7": 0.0, "H8": 0.0, "H9": 0.03}, "work_function_eV": {"the_layer_alone": 4.73, "with_it": 4.36}, "to_the_nearest_spectators_Å": ["N5–C(l) 2.95", "N5–C(l) 3.04", "H9–C(l) 4.01"], "structure_Å": "C1 0.00 0.00 2.03; H2 0.93 -0.43 2.45; H3 -0.60 0.39 2.87; H4 0.27 0.84 1.38; N5 -0.77 -0.99 1.30; C6 -1.31 -2.04 2.15; H7 -1.94 -1.60 2.94; H8 -0.51 -2.62 2.63; H9 -1.93 -2.74 1.56; Si(s) -0.88 -1.04 -0.41; C(l) -2.38 -1.96 -0.98; C(l) -0.23 0.44 -1.33; C(l) -0.49 -4.55 -1.71"}, "notes_on_the_results": {"doubts": ["N(CH3)2*, with the layer, moves an atom of the slab by about 1.59 Å, so it doesn't simply lie on the face as that was cut."]}, "run_times": ["a search for a fragment's layers with the learned potential PET-MAD (92 atoms): 2,992 s on 16 vCPUs (AMD EPYC).", "anneals by molecular dynamics, and relaxations with a learned potential, and not DFT (84 atoms): 124 s on one shared H100.", "relaxations with a learned potential, and not DFT, 2 runs (84 to 93 atoms): 2 s each on one shared H100.", "rev-vdW-DF2 relaxation of a slab in our DFT code, 10 runs (84 to 93 atoms): 95 to 665 s each on 16 vCPUs (AMD EPYC, Intel Xeon).", "rev-vdW-DF2 single point on a slab in our DFT code, with a search for lower electronic states, 4 runs (84 to 93 atoms): 30 to 409 s each on 16 vCPUs (AMD EPYC).", "a search for a fragment's poses with the learned potential PET-MAD (81 atoms): 355 s on 16 vCPUs (AMD EPYC).", "a search for a fragment's poses among spectators with the learned potential PET-MAD (93 atoms): 857 s on 16 vCPUs (AMD EPYC).", "r²SCAN+rVV10 single point on a slab in our DFT code, with a search for lower electronic states, 2 runs (84 to 93 atoms): 147 to 368 s each on 16 vCPUs (AMD EPYC, Intel Xeon).", "optB88-vdW single point on a slab in our DFT code, with a search for lower electronic states, 2 runs (84 to 93 atoms): 82 to 225 s each on 16 vCPUs (AMD EPYC, Intel Xeon).", "RPBE single point on a slab in our DFT code, with a search for lower electronic states, 2 runs (84 to 93 atoms): 49 to 111 s each on 16 vCPUs (AMD EPYC, Intel Xeon).", "rev-vdW-DF2 force constants of an adsorbate by finite differences in our DFT code, 2 runs (93 atoms): 387 to 1,056 s each on 16 vCPUs (AMD EPYC, Intel Xeon)."]}